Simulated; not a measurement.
{"material": "amorphous Al₀.₆La₀.₄O₁.₅ on monolayer MoS₂", "family": "amorphous insulators on monolayer channels", "design": {"channel": "MoS2", "host": "Al", "guest": "La", "share": 0.4, "nitrogen": 0}, "what": "one periodic stack of amorphous Al₀.₆La₀.₄O₁.₅ and monolayer MoS₂, with two interfaces", "formula": "Al29La19Mo12H8O76S24", "method": "A stack is periodic, with one perfect trigonal prismatic sheet of 12 formula units between the two faces of a film of the insulator. The film was melted and quenched alone by the learned potential PET-MAD, with every mass set to 25 u, and four hydrogens on each face, which extra anions balance (two H₂O in an oxide). Restraints kept it within 21 Å, the anions apart, and each hydrogen on an anion near its face. That potential, with D3's dispersion, laid the sheet on the film and set the stack's height. Then r²SCAN+rVV10 relaxed its atoms for up to about eight steps at Γ, and r²SCAN at one other k-point lined up the sheet and the film's middle by the potentials at their atoms. The insulator's edges are medians over 6 cells of the glass alone, which PET-MAD quenched and r²SCAN relaxed. They are from PBE0 with 1/ε∞ of exact exchange, in one snapshot of PET-MAD's zero-point and 300 K vibrations. The sheet is cut from the 2H crystal, as r²SCAN+rVV10 relaxes that. Its edges are the free sheet's in HSE06, each moved as spin–orbit coupling moves r²SCAN's. The code is our DFT code, but for the crystal, the spin–orbit shifts and the glass's ε∞, which are VASP's.", "check_against_measurements": {"summary": "This method failed its check, against 20 barriers for holes by photoemission on MoS₂ and WS₂ of one or more layers. A change of insulator was 1.31 eV off (root mean square), where 0.5 was allowed and predicting no change gives 1.28. The values were 1.0 eV off, and the worst, one each of TiO₂ and ZnO, 2.5 eV. Three changes of channel on silica were 0.95 eV off, against 0.57. Six conduction edges by internal photoemission were from 0.4 eV too low to 1.4 eV too high. These figures are from before hydrogen was tethered to the anions in the melt. The channel's gap, which the barrier for electrons subtracts, is unchecked, as are the density, the permittivity and the bonds.", "properties": {}}, "caveats": ["The barriers rest on the dipoles of the film's faces, which the potential and the assumed amount of hydrogen set, and the standard errors leave that out. The potential feels no long-range field, and nothing keeps a film unpolarised. So a stack's barriers are for the film's middle, between faces whose own can differ by 2 eV. An insulator that is grown on a sheet may meet it quite differently, and its screening of the sheet's gap isn't included.", "A stack has a gap if r²SCAN gives it over 0.3 eV at its one k-point. The others are averaged in, and the mean is unsound if they are the majority.", "By our own rule, a cell is partly crystallised if its cations' strongest Bragg peak is over half a perfect crystal's. Glassy ones have 0.15 to 0.4 of it, and some lie between.", "The hybrid's gaps of these glasses can miss those of real films by about 2 eV either way. Silica's is 9.9 eV against a measured 8.9 (Afanas'ev and Stesmans, 2000).", "The quick quench leaves defects in some films, such as molecules of water, or silicon with under four anions."], "against_photoemission": "This very pair wasn't compared. In the check's Al₂O₃ on monolayer MoS₂, the insulator's conduction edge over the channel's valence edge is 0.31 eV above one group's measured value, and the barrier for holes is 0.61 eV below one group's measured value. In the check's Al₂O₃ on multilayer MoS₂, the barrier for holes is within 0.1 eV of the median of 2 series of measurements (whose values span 0.0 eV). In the check's Al₀.₇₁Hf₀.₂₉O₁.₆₅ on multilayer MoS₂, the barrier for holes is 0.25 eV below one group's measured value. This design may miss by another amount.", "this_stack": {"electron_barrier_ev": 2.943, "hole_barrier_ev": 1.288, "r2scan_gap_at_one_k_point_ev": 1.84}, "mean_of_all_stacks": {"electron_barrier_ev": 3.231, "hole_barrier_ev": 1.006, "percent_with_a_gap": 100.0}, "partly_crystallised": false, "strongest_bragg_peak_of_the_cations": 0.192, "closest_pair_across_without_hydrogen": {"atoms": "S–O", "angstrom": 2.83}, "hydrogens_on_no_anion": 0, "oxygens_with_two_or_more_hydrogens": 1, "quench_ps": 13.8, "structure_from_learned_potential": {"lattice_angstrom": [[11.0, 0.0, 0.0], [-5.5, 9.526, 0.0], [0.0, 0.0, 25.267]], "sites_fractional": [["Mo", 0.1613, 0.6665, 0.0473], ["S", 0.825, 0.3332, 0.9848], ["S", 0.8271, 0.3324, 0.1083], ["Mo", 0.328, 0.0009, 0.0478], ["S", 0.9928, 0.6663, 0.9877], ["S", 0.9938, 0.6654, 0.1091], ["Mo", 0.1616, 0.1674, 0.0484], ["S", 0.8286, 0.8335, 0.9863], ["S", 0.8269, 0.8349, 0.1095], ["Mo", 0.3283, 0.5019, 0.0479], ["S", 0.9957, 0.1651, 0.986], ["S", 0.9931, 0.1675, 0.1088], ["Mo", 0.4952, 0.8344, 0.0463], ["S", 0.1628, 0.5014, 0.9856], ["S", 0.158, 0.4984, 0.1082], ["Mo", 0.495, 0.3339, 0.0483], ["S", 0.1608, 0.0003, 0.9871], ["S", 0.162, 0.001, 0.1099], ["Mo", 0.6613, 0.667, 0.0478], ["S", 0.3295, 0.3355, 0.9876], ["S", 0.3282, 0.336, 0.1097], ["Mo", 0.8275, 0.0003, 0.0471], ["S", 0.4956, 0.6668, 0.9856], ["S", 0.4946, 0.6692, 0.109], ["Mo", 0.6601, 0.1667, 0.0468], ["S", 0.3269, 0.8346, 0.9849], ["S", 0.3284, 0.8332, 0.1083], ["Mo", 0.8254, 0.4984, 0.0476], ["S", 0.4927, 0.1674, 0.9862], ["S", 0.4953, 0.167, 0.1095], ["Mo", 0.9939, 0.8342, 0.0486], ["S", 0.6602, 0.5002, 0.9863], ["S", 0.6614, 0.5002, 0.1093], ["Mo", 0.9931, 0.3326, 0.0463], ["S", 0.6626, 0.0021, 0.9846], ["S", 0.6608, 0.0007, 0.108], ["O", 0.4494, 0.1634, 0.7138], ["O", 0.5146, 0.5239, 0.8066], ["O", 0.4053, 0.0597, 0.6017], ["O", 0.4769, 0.6671, 0.3646], ["O", 0.9425, 0.0183, 0.5152], ["La", 0.5376, 0.3518, 0.2701], ["La", 0.7525, 0.0213, 0.6403], ["La", 0.089, 0.3582, 0.3924], ["Al", 0.4723, 0.9778, 0.3248], ["Al", 0.443, 0.6757, 0.7181], ["Al", 0.7874, 0.25, 0.3362], ["O", 0.2178, 0.4787, 0.5967], ["La", 0.4517, 0.6811, 0.5948], ["Al", 0.079, 0.1181, 0.6694], ["O", 0.2091, 0.5448, 0.3233], ["O", 0.4174, 0.6905, 0.8522], ["Al", 0.6424, 0.484, 0.7824], ["O", 0.004, 0.204, 0.6301], ["O", 0.2712, 0.583, 0.2118], ["O", 0.0583, 0.4841, 0.6763], ["O", 0.5871, 0.1228, 0.5153], ["La", 0.8414, 0.5584, 0.3601], ["O", 0.0959, 0.0768, 0.3273], ["Al", 0.1719, 0.0924, 0.825], ["Al", 0.1067, 0.5573, 0.7491], ["La", 0.2832, 0.8139, 0.8315], ["La", 0.5567, 0.6717, 0.4545], ["Al", 0.2467, 0.4713, 0.264], ["Al", 0.4677, 0.3667, 0.5352], ["O", 0.7329, 0.7688, 0.8615], ["O", 0.647, 0.9491, 0.4579], ["O", 0.8115, 0.6359, 0.7912], ["O", 0.4637, 0.8354, 0.2888], ["La", 0.8512, 0.7445, 0.7012], ["O", 0.9966, 0.9423, 0.8112], ["O", 0.1641, 0.1962, 0.4538], ["Al", 0.5731, 0.1794, 0.5782], ["O", 0.2825, 0.0639, 0.403], ["O", 0.8889, 0.7515, 0.3163], ["Al", 0.5033, 0.9349, 0.5035], ["O", 0.7525, 0.8737, 0.367], ["O", 0.6347, 0.9242, 0.558], ["La", 0.2109, 0.0138, 0.5531], ["O", 0.4094, 0.7383, 0.5068], ["O", 0.9781, 0.9022, 0.4135], ["O", 0.5869, 0.7924, 0.7645], ["O", 0.2371, 0.2126, 0.8779], ["O", 0.4098, 0.4889, 0.2837], ["Al", 0.8831, 0.771, 0.8397], ["O", 0.9083, 0.6121, 0.6526], ["O", 0.6531, 0.4749, 0.7124], ["O", 0.3977, 0.0766, 0.3036], ["La", 0.153, 0.6638, 0.5073], ["La", 0.804, 0.2615, 0.8312], ["O", 0.1989, 0.746, 0.6067], ["Al", 0.136, 0.3821, 0.6539], ["O", 0.5207, 0.0153, 0.7995], ["O", 0.7108, 0.1061, 0.7188], ["Al", 0.9984, 0.0467, 0.4485], ["O", 0.8601, 0.1965, 0.5298], ["O", 0.9532, 0.5122, 0.5628], ["O", 0.8581, 0.351, 0.3943], ["Al", 0.7797, 0.0196, 0.5131], ["O", 0.4651, 0.5666, 0.6736], ["O", 0.3017, 0.0516, 0.8098], ["O", 0.8443, 0.5664, 0.456], ["Al", 0.0423, 0.5908, 0.6224], ["O", 0.0969, 0.751, 0.4264], ["O", 0.1188, 0.201, 0.7911], ["La", 0.6563, 0.7465, 0.2867], ["O", 0.135, 0.0058, 0.6453], ["O", 0.931, 0.406, 0.7667], ["Al", 0.2636, 0.9019, 0.4213], ["O", 0.7543, 0.7803, 0.6288], ["La", 0.7737, 0.3496, 0.6913], ["O", 0.0106, 0.3391, 0.8769], ["Al", 0.0018, 0.1433, 0.2836], ["O", 0.4641, 0.3008, 0.4735], ["O", 0.2111, 0.2922, 0.6877], ["O", 0.5287, 0.5488, 0.5413], ["O", 0.3556, 0.8527, 0.3749], ["O", 0.9297, 0.2304, 0.3183], ["O", 0.7308, 0.3477, 0.301], ["O", 0.6697, 0.575, 0.2301], ["O", 0.7735, 0.7444, 0.4845], ["O", 0.1352, 0.572, 0.8271], ["O", 0.3703, 0.2878, 0.3517], ["O", 0.025, 0.7978, 0.5234], ["Al", 0.9493, 0.0597, 0.7791], ["O", 0.9025, 0.1197, 0.4204], ["Al", 0.9421, 0.7584, 0.459], ["Al", 0.7332, 0.0057, 0.3952], ["O", 0.3322, 0.9199, 0.4864], ["O", 0.17, 0.7439, 0.7472], ["La", 0.3105, 0.9166, 0.6761], ["O", 0.1381, 0.2895, 0.2509], ["O", 0.8014, 0.0551, 0.8069], ["O", 0.2995, 0.2025, 0.2308], ["O", 0.2763, 0.5633, 0.7484], ["La", 0.4349, 0.3424, 0.6619], ["O", 0.6473, 0.0757, 0.3539], ["O", 0.3067, 0.2645, 0.5695], ["La", 0.2647, 0.4412, 0.8325], ["O", 0.3544, 0.4404, 0.4179], ["La", 0.7907, 0.6449, 0.5629], ["Al", 0.3366, 0.2604, 0.4258], ["Al", 0.2721, 0.1079, 0.3361], ["O", 0.9315, 0.0128, 0.7117], ["O", 0.0288, 0.768, 0.871], ["La", 0.1002, 0.2903, 0.5355], ["Al", 0.6426, 0.9776, 0.7678], ["O", 0.8702, 0.9698, 0.2754], ["O", 0.6182, 0.5271, 0.3475], ["Al", 0.3573, 0.7107, 0.3381], ["Al", 0.9285, 0.9122, 0.3426], ["Al", 0.4387, 0.483, 0.354], ["O", 0.7038, 0.2013, 0.6224], ["La", 0.8042, 0.3455, 0.4867], ["O", 0.4639, 0.8172, 0.6765], ["O", 0.5945, 0.3537, 0.5766], ["Al", 0.5746, 0.7024, 0.8291], ["O", 0.0743, 0.4369, 0.4734], ["Al", 0.4721, 0.1459, 0.781], ["O", 0.6149, 0.313, 0.803], ["H", 0.2289, 0.2417, 0.2349], ["H", 0.7595, 0.6079, 0.2135], ["H", 0.263, 0.1282, 0.205], ["H", 0.3201, 0.6816, 0.2198], ["H", 0.2881, 0.2043, 0.9072], ["H", 0.0138, 0.7275, 0.9061], ["H", 0.0071, 0.3117, 0.9135], ["H", 0.0639, 0.5127, 0.8524]]}, "structure_after_r2scan": {"lattice_angstrom": [[11.0, 0.0, 0.0], [-5.5, 9.526, 0.0], [0.0, 0.0, 25.267]], "sites_fractional": [["Mo", 0.1332, 0.6234, 0.0549], ["S", 0.7991, 0.2907, 0.9924], ["S", 0.7995, 0.2898, 0.1162], ["Mo", 0.2994, 0.9575, 0.0543], ["S", 0.9658, 0.6236, 0.994], ["S", 0.9659, 0.6235, 0.1168], ["Mo", 0.1327, 0.1245, 0.0546], ["S", 0.8001, 0.7906, 0.9929], ["S", 0.7994, 0.7918, 0.1168], ["Mo", 0.3002, 0.4589, 0.055], ["S", 0.9666, 0.1239, 0.9923], ["S", 0.9662, 0.1246, 0.1164], ["Mo", 0.4668, 0.7906, 0.0544], ["S", 0.1342, 0.4584, 0.9926], ["S", 0.1316, 0.456, 0.1164], ["Mo", 0.4666, 0.2908, 0.0544], ["S", 0.1322, 0.9575, 0.9928], ["S", 0.1337, 0.9585, 0.1167], ["Mo", 0.6334, 0.6244, 0.0548], ["S", 0.3003, 0.2923, 0.9935], ["S", 0.2999, 0.2915, 0.1165], ["Mo", 0.8, 0.9576, 0.0544], ["S", 0.4672, 0.6243, 0.9928], ["S", 0.4673, 0.625, 0.1169], ["Mo", 0.6328, 0.1236, 0.0543], ["S", 0.2993, 0.7902, 0.9924], ["S", 0.3, 0.7913, 0.116], ["Mo", 0.7986, 0.4565, 0.0548], ["S", 0.4659, 0.124, 0.9924], ["S", 0.4664, 0.1238, 0.1163], ["Mo", 0.9661, 0.7914, 0.0552], ["S", 0.633, 0.4578, 0.9927], ["S", 0.6319, 0.456, 0.1165], ["Mo", 0.9665, 0.2908, 0.0539], ["S", 0.6331, 0.9571, 0.9925], ["S", 0.6333, 0.9575, 0.1163], ["O", 0.4123, 0.1492, 0.7215], ["O", 0.5002, 0.5023, 0.8027], ["O", 0.4098, 0.0907, 0.6051], ["O", 0.5149, 0.7038, 0.3585], ["O", 0.9795, 0.052, 0.5224], ["La", 0.5676, 0.3837, 0.2696], ["La", 0.7883, 0.0588, 0.6299], ["La", 0.1167, 0.3876, 0.3936], ["Al", 0.4957, 0.0062, 0.3211], ["Al", 0.4493, 0.6809, 0.7151], ["Al", 0.8094, 0.2742, 0.3361], ["O", 0.2576, 0.5082, 0.6074], ["La", 0.4968, 0.7052, 0.5913], ["Al", 0.0883, 0.1509, 0.6882], ["O", 0.2398, 0.571, 0.3218], ["O", 0.4024, 0.6665, 0.8461], ["Al", 0.6282, 0.4576, 0.7814], ["O", 0.0265, 0.2493, 0.6468], ["O", 0.2737, 0.602, 0.2091], ["O", 0.064, 0.5242, 0.6722], ["O", 0.6008, 0.1362, 0.5129], ["La", 0.8616, 0.5795, 0.361], ["O", 0.1021, 0.0919, 0.3216], ["Al", 0.1511, 0.0668, 0.824], ["Al", 0.103, 0.5749, 0.7447], ["La", 0.2834, 0.8024, 0.8344], ["La", 0.5633, 0.6909, 0.452], ["Al", 0.2678, 0.4961, 0.2617], ["Al", 0.4758, 0.3767, 0.5284], ["O", 0.7151, 0.7368, 0.8637], ["O", 0.6427, 0.9528, 0.4511], ["O", 0.7935, 0.6127, 0.7886], ["O", 0.4905, 0.8664, 0.2838], ["La", 0.7648, 0.7096, 0.6951], ["O", 0.9767, 0.9166, 0.8136], ["O", 0.181, 0.2337, 0.4464], ["Al", 0.573, 0.1894, 0.5742], ["O", 0.2945, 0.0874, 0.392], ["O", 0.9152, 0.7828, 0.3187], ["Al", 0.5142, 0.9508, 0.4978], ["O", 0.8031, 0.9338, 0.3581], ["O", 0.6599, 0.9439, 0.5515], ["La", 0.1884, 0.0189, 0.5645], ["O", 0.4177, 0.7563, 0.5095], ["O", 0.0069, 0.939, 0.4194], ["O", 0.5855, 0.7751, 0.764], ["O", 0.2029, 0.202, 0.8723], ["O", 0.435, 0.5189, 0.2765], ["Al", 0.8644, 0.7413, 0.8389], ["O", 0.8895, 0.6264, 0.6485], ["O", 0.6338, 0.4414, 0.7113], ["O", 0.4318, 0.1118, 0.2982], ["La", 0.169, 0.6934, 0.5051], ["La", 0.7947, 0.2398, 0.8123], ["O", 0.1874, 0.7895, 0.6082], ["Al", 0.1723, 0.4335, 0.6674], ["O", 0.4998, 0.9921, 0.7905], ["O", 0.7203, 0.126, 0.7207], ["Al", 0.0239, 0.0806, 0.4549], ["O", 0.8779, 0.2122, 0.5413], ["O", 0.9664, 0.533, 0.5626], ["O", 0.8791, 0.3737, 0.3947], ["Al", 0.8052, 0.048, 0.5072], ["O", 0.5102, 0.5944, 0.6753], ["O", 0.2926, 0.0375, 0.8213], ["O", 0.8617, 0.5854, 0.4583], ["Al", 0.0391, 0.6263, 0.6217], ["O", 0.1077, 0.7741, 0.4219], ["O", 0.0985, 0.161, 0.7789], ["La", 0.7006, 0.7955, 0.279], ["O", 0.1699, 0.0743, 0.653], ["O", 0.9353, 0.4158, 0.7587], ["Al", 0.2773, 0.9273, 0.4144], ["O", 0.7444, 0.7865, 0.6152], ["La", 0.7921, 0.3707, 0.6813], ["O", 0.006, 0.3179, 0.8614], ["Al", 0.007, 0.1573, 0.2796], ["O", 0.479, 0.3227, 0.4652], ["O", 0.2356, 0.3278, 0.7028], ["O", 0.5379, 0.56, 0.5346], ["O", 0.3718, 0.8766, 0.3687], ["O", 0.9469, 0.2417, 0.323], ["O", 0.7625, 0.377, 0.299], ["O", 0.7136, 0.609, 0.2273], ["O", 0.7877, 0.7694, 0.4775], ["O", 0.1377, 0.5614, 0.8179], ["O", 0.3831, 0.3164, 0.3453], ["O", 0.0326, 0.8134, 0.522], ["Al", 0.9207, 0.019, 0.7765], ["O", 0.8946, 0.1295, 0.439], ["Al", 0.9567, 0.7804, 0.4577], ["Al", 0.7488, 0.0298, 0.3945], ["O", 0.347, 0.9378, 0.4786], ["O", 0.184, 0.7604, 0.7503], ["La", 0.3235, 0.9307, 0.6794], ["O", 0.1529, 0.312, 0.2503], ["O", 0.7748, 0.0208, 0.8009], ["O", 0.3004, 0.2086, 0.2483], ["O", 0.2662, 0.5634, 0.7295], ["La", 0.415, 0.3118, 0.6583], ["O", 0.6667, 0.1026, 0.3534], ["O", 0.3147, 0.2788, 0.5629], ["La", 0.2502, 0.4147, 0.811], ["O", 0.3741, 0.4723, 0.4108], ["La", 0.7946, 0.6469, 0.5544], ["Al", 0.3511, 0.2812, 0.4177], ["Al", 0.2922, 0.1398, 0.3228], ["O", 0.9146, 0.9975, 0.7073], ["O", 0.0059, 0.7361, 0.8728], ["La", 0.1229, 0.3286, 0.5453], ["Al", 0.6223, 0.9597, 0.7535], ["O", 0.8773, 0.006, 0.2503], ["O", 0.6381, 0.5429, 0.344], ["Al", 0.3883, 0.7411, 0.3332], ["Al", 0.9655, 0.9367, 0.3516], ["Al", 0.4631, 0.5157, 0.3476], ["O", 0.695, 0.2018, 0.6207], ["La", 0.8261, 0.362, 0.4874], ["O", 0.4926, 0.8458, 0.685], ["O", 0.6056, 0.3668, 0.5693], ["Al", 0.5631, 0.6811, 0.8278], ["O", 0.0931, 0.4583, 0.4762], ["Al", 0.4537, 0.1289, 0.7856], ["O", 0.5987, 0.292, 0.8071], ["H", 0.2289, 0.2618, 0.2456], ["H", 0.8112, 0.6399, 0.221], ["H", 0.2722, 0.1365, 0.2217], ["H", 0.33, 0.7007, 0.2171], ["H", 0.2627, 0.2069, 0.9009], ["H", 0.9825, 0.6811, 0.9047], ["H", 0.0078, 0.2668, 0.8921], ["H", 0.0613, 0.4976, 0.8404]]}, "definitions": "The barrier for holes is the channel's valence edge less the insulator's, and that for electrons is the insulator's conduction edge less the channel's. By our own rule, the glass's valence edge passes over one filled level for every 20 anions, which in oxides usually puts it 0.2 to 0.7 eV under the highest, and with nitrogen can put it further. Its conduction edge passes over up to as many empty levels that are spread over fewer than ten atoms.", "run_times": ["r²SCAN and HSE06 on the channel in our DFT code, 2 runs (3 to 12 atoms): 8 to 30 s each on 16 vCPUs (AMD EPYC, Intel Xeon).", "melt, quench and vibrations of the glass with PET-MAD, 6 runs (105 atoms): 1,071 to 1,302 s each on 4 vCPUs (Intel Xeon).", "r²SCAN relaxation of the glass in our DFT code, 6 runs (105 atoms): 210 to 512 s each on 16 vCPUs (AMD EPYC, Intel Xeon).", "levels of the glass in our DFT code, once with HSE06 and twice with dielectric-dependent PBE0, 6 runs (105 atoms): 208 to 375 s each on 16 vCPUs (AMD EPYC).", "melt and quench of the film with PET-MAD, 16 runs (132 atoms): 715 to 2,757 s each on 4 vCPUs (AMD EPYC, Intel Xeon).", "relaxation of the sheet on the film with PET-MAD and D3, 16 runs (168 atoms): 293 to 1,116 s each on 4 vCPUs (AMD EPYC, Intel Xeon).", "r²SCAN+rVV10 relaxation of the stack in our DFT code, 16 runs (168 atoms): 71 to 252 s each on 16 vCPUs (AMD EPYC, Intel Xeon)."]}